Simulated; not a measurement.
{"formula": "C8H9F2N3O4", "space_group": "P2_1", "property": "refractive index and optical absorption", "method": {"name": "r²SCAN+rVV10 by independent particles, moved to HSE06's gap, without excitons, local fields, phonons or spin–orbit coupling", "program": "dft", "known_error": "In our tests on three crystals of molecules or rare-gas atoms the refractive index was 6 to 9% too high, partly because their relaxed cells are denser than the measured ones."}, "notes": ["Local fields, which are strong in a molecule or a molecular ion, would lower the index most along its bonds, and can halve the birefringence, though they hardly changed a carbonate's.", "The onsets rest on HSE06's gap, which is too narrow in such crystals, and leave out excitons, which lower a real edge and so take back much of that error, or reverse it. In our two tests, that gap lay 0.3 and 0.4 eV above the measured edge of absorption.", "Coordinates of k are in the reciprocal axes of the conventional cell.", "The remaining notes are on the crystal's structure and ground state.", "In a crystal of molecules, the gap in r²SCAN+rVV10 was typically 35 to 45% narrower than by G₀W₀ in our tests."], "structure": {"cell": {"a": 8.527, "b": 5.441, "c": 10.001, "beta": 102.8}, "sites": [["C", "2a", 0.051, 0, 0.3145], ["C", "2a", 0.1429, -0.0003, 0.4629], ["C", "2a", 0.1634, 0.139, 0.2391], ["C", "2a", 0.1975, 0.0773, 0.004], ["C", "2a", 0.2477, 0.225, 0.4679], ["C", "2a", 0.3463, 0.6433, 0.103], ["C", "2a", 0.3496, 0.7164, 0.9635], ["C", "2a", 0.387, 0.2339, 0.5914], ["H", "2a", 0.0152, 0.8193, 0.2718], ["H", "2a", 0.0652, 0.0013, 0.5359], ["H", "2a", 0.0999, 0.2974, 0.1854], ["H", "2a", 0.1729, 0.3885, 0.4693], ["H", "2a", 0.2709, 1, 0.8274], ["H", "2a", 0.3419, 0.3761, 0.7608], ["H", "2a", 0.4013, 0.4714, 0.1434], ["H", "2a", 0.4667, 0.0763, 0.5926], ["H", "2a", 0.4571, 0.4017, 0.5919], ["O", "2a", 0.1261, 0.2664, 0.9625], ["O", "2a", 0.2995, 0.2139, 0.341], ["O", "2a", 0.3172, 0.2245, 0.7086], ["O", "2a", 0.4206, 0.6036, 0.8882], ["N", "2a", 0.2176, 0.9933, 0.1377], ["N", "2a", 0.2661, 0.9281, 0.9219], ["N", "2a", 0.2847, 0.7771, 0.184], ["F", "2a", 0.0869, 0.642, 0.694], ["F", "2a", 0.2392, 0.7908, 0.4862]], "relaxed_in": "r²SCAN+rVV10", "starting_structure": "a measured one from the Crystallography Open Database"}, "values": {"refractive_index_at_long_wavelengths": 1.67, "electronic_permittivity": 2.77, "refractive_index_at_589_nm": 1.69, "refractive_index_at_589_nm_by_polarisation": {"at 35° from a": 1.58, "along b": 1.73, "at 23° from c": 1.76}, "birefringence_at_long_wavelengths": 0.153, "birefringence_at_589_nm": 0.172, "abbe_number": 32, "onset_of_direct_absorption_at_1_per_μm_eV": 4.5, "onset_above_band_gap_eV": 0.0, "onset_of_direct_absorption_at_10_per_μm_eV": 4.61, "direct_absorption_at_589_nm_per_μm": 0, "efficiency_of_an_ideal_solar_cell_0.5_μm_thick_by_direct_absorption_percent": 0.0}, "ground_state": {"method": "r²SCAN+rVV10", "program": "dft", "energy_above_hull_meV_per_atom": 304, "magnetic_order": "none"}, "notes_on_the_results": {"notes": ["Every transition is moved up by 1.03 eV, which makes the least direct gap 4.50 eV, as in HSE06. That is also its band gap.", "The transition across r²SCAN+rVV10's least direct gap, at the zone-boundary point k = (0.5, 0, 0), is weak: its Kane energy 2|p|²/m is 0.39 eV, as a mean over polarisations. The first transition at that point whose mean Kane energy is 1 eV or more lies 1.84 eV higher.", "Some polarisation reaches 1 per μm at 4.50 eV, and at 4.78 eV all of them do, a spread of 0.27 eV. The first polarisation lies along b and the last at 51° from c, 90° apart.", "Up to 12 eV, the mean ε₂, smoothed by 0.1 eV, has 5 peaks, of which the lowest in energy and the most prominent are 2.7 at 4.8 eV, 1.7 at 6.6 eV, 2.4 at 7.7 eV and 1.1 at 8.3 eV.", "The remaining notes are on the crystal's structure and ground state.", "Its volume ends 8% smaller than in the measured structure from which it began. The calculation leaves out thermal and zero-point expansion."]}, "run_times": {"this_property": ["HSE06 single point with band energies (52 atoms, 12 k-points, bands at 6 k-points): 27 s on 16 vCPUs (AMD EPYC).", "r²SCAN+rVV10 single point with independent-particle optics (52 atoms, 36 k-points, 18-point k-mesh for the optics, 211 bands, k·p interpolation between the k-points): 35 s on 16 vCPUs (AMD EPYC).", "r²SCAN+rVV10 single point with independent-particle optics (52 atoms, 36 k-points, 1 k-point for the optics, 71 empty bands): 33 s on 16 vCPUs (AMD EPYC).", "Together these used 25 vCPU-minutes."]}}